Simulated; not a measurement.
{"formula": "CrCo2Pd9", "space_group": "P4/mmm", "property": "magnetocrystalline anisotropy and orbital moments", "method": {"name": "r²SCAN with spin–orbit coupling, in the projected form, by second variation, summed by tetrahedra", "program": "dft", "known_error": "On 20 ferromagnetic metals in our tests, given their measured structures and orders, it had the measured easy direction for 16 and the anisotropy constant within a factor of two for 10, but another order can reverse its sign. r²SCAN has no unique form for spins that can tilt. On 60 random magnets with small cells, in the DFT code but with smearing, older PAW data and coarser k-meshes, the spin–orbit part in its multicollinear form, which we trust less, differed from the projected form's by a median of 21%, and had the other sign for 6. In the projected form, second variation came within 10% of self-consistent runs for 56 of the 58 of those that had both."}, "notes": ["The anisotropy is for 0 K, and includes the dipolar energy. We haven't tested the orbital moments against measurements.", "The remaining notes are on the crystal's structure and ground state.", "r²SCAN puts the magnetic metals Cr, Fe and Co too low in energy beside many of their compounds, so one that has been made can seem unstable, most of all where that element is among its competing phases.", "r²SCAN can give a metal moments that are too large, or that the real one lacks, and can choose the wrong order."], "caution": "Some of these results are doubtful; see the notes after them.", "values": {"anisotropy_constant_MJ_per_m3": 0.083, "anisotropy_energy_meV_per_magnetic_atom": 0.03, "easy_axis": "c", "direction_is_clear_of_the_k_point_error": true, "orbital_moments_μB": {"spins along c": {"Cr": 0.019, "Co": 0.09}, "spins along a": {"Cr": 0.011, "Co": 0.086}}}, "structure": {"cell": {"a": 3.845, "c": 11.705}, "sites": [["Cr", "1a", 0, 0, 0], ["Co", "2g", 0, 0, 0.3357], ["Pd", "1c", 0.5, 0.5, 0], ["Pd", "2e", 0, 0.5, 0.5], ["Pd", "2h", 0.5, 0.5, 0.3345], ["Pd", "4i", 0, 0.5, 0.1691]], "relaxed_in": "r²SCAN", "starting_structure": "a calculated one from the Alexandria database"}, "ground_state": {"method": "r²SCAN", "program": "dft", "energy_above_hull_meV_per_atom": 33, "magnetic_order": "antiferromagnetic"}, "notes_on_the_results": {"notes": ["In the calculated order, spins are opposed in 4/5 of the Co–Co pairs at 3.85 Å and in all of the Cr–Cr pairs at 3.85 Å. The real crystal's pattern can be another.", "Spin–orbit coupling is added to the collinear state by second variation. In r²SCAN the spin moments within atomic spheres are Cr ±3.36, Co ±2.39 μB. The magnetic atoms are taken to be those of Cr and Co.", "The easy axis is c. Spins at right angles to it, along a, cost 0.0299 meV per magnetic atom more, so K = 0.083 MJ/m³, to within about 0.032 from the k-points and how they are summed.", "In meV per magnetic atom, the energy along a less that along c is made of +0.0279 from spin–orbit coupling in second variation with smearing, −0.0230 from removing the smearing and +0.0250 from the dipolar fields between the atoms (without a sample's shape). Half the change in each element's spin–orbit energy is Cr −0.0327, Co +0.0645, Pd −0.0140. That splits what two elements cause together equally between them, and would add up to the first part if second order were exact. The shares leave out what removing the smearing adds, so they are at best a rough guide to which element causes the anisotropy.", "Orbital moments are means over a site's atoms, projected on orthogonalised (Löwdin) atomic orbitals, in second variation, and positive where parallel to the atom's spin.", "The elements' parts nearly cancel, so second variation may be far off a self-consistent result.", "The dipolar part is summed over the spin density of the run without spin–orbit coupling. It leaves out each atom's field on itself, taking an atom to be all the points that lie nearest to it. With touching spheres as the atoms, it would be +0.0246 meV per magnetic atom, in place of +0.0250.", "In its projected form, r²SCAN sees the spin density only along the direction that is being tested, so a tilt of the spins away from that direction has no exchange field.", "The finest k-mesh has 1,024 points. The directions' energies are summed on it by tetrahedra, which have no smearing but converge more slowly with the k-mesh. The density, the spin and orbital moments and the elements' shares have a Gaussian smearing of 0.1 eV. The PAW data and the cutoff, of 561 eV, are the defaults of the DFT code."]}, "run_times": {"this_property": ["r²SCAN single point (24 atoms, 128 k-points, spin-polarised): 53 s on 8 vCPUs (Intel Xeon).", "NumPy and SciPy, dipolar sum over the spin density: 13 s on 8 vCPUs (Intel Xeon).", "r²SCAN single point with force-theorem magnetic anisotropy, continued from the converged state, 2 runs (24 atoms, 128 k-points, spin-polarised): 2.4 min and 6.9 min (1,024-point k-mesh for the non-self-consistent bands) on 8 vCPUs (Intel Xeon).", "Together these used 83 vCPU-minutes."]}}